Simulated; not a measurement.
{"formula": "Cu2InAlSe4", "space_group": "I-4", "property": "surface energy and band edges", "of": {"face": "(1 0 2)", "terminations": ["Se, with Cu2InAlSe2 at 0.12 Å beneath it as cut", "Se, with Cu2InAlSe2 at 0.11 Å beneath it as cut"]}, "method": {"name": "r²SCAN on a slab, with HSE06 for the band edges that are marked so", "program": "dft", "known_error": "In our tests on ten faces, ionisation energies were on average 0.4 eV off in HSE06 and 0.8 in r²SCAN, and up to 1.1 and 1.7 too low (MgO), and seven faces' affinities 0.3 and 0.4 eV off on average, and up to 0.9 and 1.2; the surface energy is untested."}, "notes": ["The band edges are the crystal's own, and leave out the face's states in the gap, which either side may hold.", "The cut breaks 4.4 Cu–Se (2.42 to 2.43 Å), 2.2 Al–Se (2.41 Å) and 2.2 In–Se (2.61 Å) bonds per nm², for the two new faces together.", "The slab's two sides differ, so its energy and stress are their means, and any pair of numbers is in the order of the terminations.", "The slab is bare and stoichiometric. A learned potential (PET-OMat) chose its cut and starting positions, from which r²SCAN relaxed it, with its middle held. A reconstruction may have been missed.", "The remaining notes are on the crystal's structure and ground state.", "r²SCAN puts Cu's and Ag's filled d levels too high, so such a compound's gap is typically 0.6 to 1.1 eV too narrow, and can close."], "values": {"mean_surface_energy_J_per_m2": 0.49, "ionisation_energy_eV": [5.23, 5.2], "electron_affinity_eV": [4.54, 4.51], "ionisation_energy_hse06_eV": [5.84, 5.81], "electron_affinity_hse06_eV": [4.37, 4.34], "filled_surface_states_above_valence_top_eV": 0.17, "mean_tensile_surface_stress_averaged_over_directions_N_per_m": 0.4, "outer_atoms_move_out_from_slab_middle_A": [{"Se": 0.2}, {"Se": -0.01}]}, "structure": {"cell": {"a": 5.697, "c": 11.364}, "sites": [["Cu", "2a", 0, 0, 0], ["Cu", "2c", 0, 0.5, 0.25], ["In", "2b", 0, 0, 0.5], ["Al", "2d", 0, 0.5, 0.75], ["Se", "8g", 0.2337, 0.2368, 0.8681]], "relaxed_in": "r²SCAN", "starting_structure": "a calculated one from the Materials Project", "slab": {"atoms": 72, "thickness_A": 18.1, "surface_cell": {"a": 5.7, "b": 16.09, "gamma": 90.0}}}, "ground_state": {"method": "r²SCAN", "program": "dft", "energy_above_hull_meV_per_atom": 4, "magnetic_order": "none"}, "run_times": {"this_property": ["The learned potential PET-OMat, first guess at the structure, which DFT may not use (8 atoms): 10 s on 4 vCPUs (AMD EPYC).", "The learned potential PET-OMat, screening and relaxations of candidate slabs, 4 runs (at most 128 atoms): from 56 s (1 face) to 6.5 min (14 faces) on 16 vCPUs (AMD EPYC), summing to 11 min.", "r²SCAN single point, 22 runs: from 21 s (48 atoms, 3 k-points, cell with vacuum) to 17 min (144 atoms, 20 k-points, cell with vacuum) on 16 vCPUs (AMD EPYC), summing to 53 min.", "r²SCAN single point, 7 runs: from 28 s (8 atoms, 225 k-points) to 57 s (24 atoms, 9 k-points, cell with vacuum) on 4 vCPUs (AMD EPYC), summing to 5.1 min.", "r²SCAN relaxation in a fixed cell, 8 runs (cell with vacuum): from 39 s (32 atoms, 16 k-points, 4 steps) to 2.5 min (72 atoms, 8 k-points, 6 steps) on 16 vCPUs (AMD EPYC), summing to 10 min.", "r²SCAN single point with band energies, 4 runs (cell with vacuum): from 1.7 min (32 atoms, 25 k-points, bands at 29 k-points) to 7.3 min (72 atoms, 10 k-points, bands at 22 k-points) on 16 vCPUs (AMD EPYC), summing to 13 min.", "r²SCAN single point with band energies, 2 runs (8 atoms, bands at 1 k-point): 11 s (75 k-points) and 13 s (5×5×5 k-mesh) on 4 vCPUs (AMD EPYC).", "HSE06 single point (8 atoms, 75 k-points): 17 s on 16 vCPUs (AMD EPYC).", "HSE06 single point, 4 runs (cell with vacuum): from 8.5 min (24 atoms, 9 k-points) to 27 min (48 atoms, 3 k-points) on 16 vCPUs (AMD EPYC), summing to 63 min.", "Together these used 40 vCPU-hours.", "These runs were for 6 cuts of its faces together."]}}